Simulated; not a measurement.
{"material": "Ti₃Sb on AlN(10-10)", "family": "contacts to nitride semiconductors", "design": {"semiconductor": "AlN", "face": "(10-10)", "contact": "Ti3Sb"}, "name": "Ti₃Sb on AlN(10-10)", "semiconductor": "AlN", "semiconductor_face": "(10-10)", "contact": "Ti3Sb", "contact_structure": "relaxed from COD 1531827", "contact_space_group": "Pm-3n", "spin": "none, so any magnetic order is left out", "terminating_element": null, "segregated_element": null, "method": "Periodic cells of alternating semiconductor and contact, each with two interfaces and its own orientation of the contact, which takes the strain. The learned potential PET-MAD chose each cell's endings and arrangement. Our DFT code then relaxed all but the semiconductor's middle in r²SCAN (PAW, 480 eV). A barrier joins r²SCAN's Fermi level to the bulk's HSE06 band edges through the electrostatic potential in that middle, with spin–orbit coupling in the valence edge. It and the interface energy are means of the cell's two interfaces. The interface energy is against the bulk semiconductor and the strained contact, whose strain energy is the learned potential's, at the chemical potentials given, which are in the middle of any range that is left free, and against the pure element for any added atoms. That with no reservoir has each cell at the potentials that favour it least, of those that the two crystals allow. A relaxation has settled once its forces are under 0.12 eV/Å and the next step promises under 0.03 eV, or once they are under 0.35 eV/Å and two steps have gained under 0.03 eV.", "check_against_measurements": {"summary": "This method failed its comparison with measurements on such contacts. Against published electron barriers of 13 contacts on GaN and AlN, it was 1.16 eV off (root mean square), though studies of n-type and p-type layers differ by more than that among themselves. Within one study, the difference between two contacts was 1.00 eV off, which is worse than the 0.42 eV of predicting none. AlGaN₂, BN, most compounds and interface energies are unchecked. That comparison came before the search was made to favour stoichiometric faces, and a rerun of most of its cases was still worse than predicting none. The calculated gaps of GaN and AlN are 3.15 and 5.61 eV, against a measured 3.43 (Liu et al., MRS Proceedings) and 6.02 (Physical Review B 82, 075208, 2010). So these values are this method's, and aren't known to be a real contact's.", "properties": {}}, "notes": ["with one cell, the barrier is that of the arrangement found, and another search could give a different one", "every interface is clean and at 0 K; the search lets the outer 3 to 4 Å of each crystal mix, which for a reactive metal can take up most or all of the contact, as that may be only 11 Å thick", "the search is short and can miss the lowest arrangement, and the barriers have no image lowering or band bending", "the k-mesh is shifted to leave out the zone's centre, so states at a band's very edge aren't sampled; a negative barrier means that the Fermi level lies in the band, and its size is rough", "VASP supplied the band edges' small steps from the k-mesh to the true extrema, and the spin–orbit shift", "in choosing the cells, any more or less N than a stoichiometric face has was priced at whichever end of the semiconductor's range of chemical potentials favours it least"], "electron_barrier_eV": 2.55, "hole_barrier_eV": 3.06, "hse06_band_gap_eV": 5.61, "interface_energy_J_per_m2": 1.44, "interface_energy_with_no_reservoir_J_per_m2": 1.69, "values_are": "means over the cells", "cells_without_a_result": 0, "barrier_standard_error_eV": 0.27, "barrier_standard_error_is": "from the 0.27 eV by which such a contact's cells usually scatter", "chemical_potentials_against_the_elements_eV": {"Al": -1.63, "N": -1.63, "Ti": -0.29, "Sb": -0.87}, "cells": [{"contact_face": "(210)", "contact_strains_percent": [6.8, -4.4], "area_angstrom2": 61.8, "formula": "Al65N66Sb12Ti37", "electron_barrier_eV": 2.55, "hole_barrier_eV": 3.06, "interface_energy_J_per_m2": 1.44, "rough_electron_barriers_at_the_semiconductors_upper_and_lower_faces_from_the_field_in_its_middle_eV": [2.39, 2.71], "k_mesh": [6, 2, 1], "largest_force_eV_per_angstrom": 0.115, "relaxation_settled": true, "thickest_mixed_layer_angstrom": 0.0, "contact_atoms": 49, "contact_atoms_over_3.6_angstrom_from_the_semiconductors": 29, "structure_from_the_learned_potential": {"lattice_angstrom": [[0.0, 4.974, 0.0], [-12.424, 0.0, 0.0], [5.892, 2.446, 36.931]], "species": ["Ti", "Sb", "Ti", "Ti", "Sb", "Ti", "Ti", "Sb", "Ti", "Ti", "Ti", "Al", "Al", "N", "Al", "N", "Al", "N", "N", "N", "N", "Al", "N", "Al", "Al", "N", "Al", "N", "Al", "Al", "Al", "N", "N", "Al", "N", "N", "N", "N", "N", "Al", "Al", "Al", "Al", "Al", "N", "Al", "N", "Al", "N", "Al", "N", "Al", "N", "Al", "N", "Al", "N", "Al", "N", "Al", "N", "Al", "N", "Al", "N", "Al", "N", "Al", "N", "Al", "N", "Al", "N", "Al", "N", "Al", "N", "Al", "N", "Al", "N", "Al", "N", "Al", "N", "Al", "N", "Al", "N", "Al", "N", "Al", "N", "Al", "N", "Al", "N", "Al", "N", "Al", "N", "Al", "N", "Al", "N", "Al", "N", "Al", "N", "Al", "N", "Al", "N", "Al", "N", "Al", "N", "Al", "N", "Al", "N", "Al", "N", "Al", "N", "Al", "Al", "N", "Al", "N", "N", "N", "N", "Al", "Al", "N", "Al", "Al", "N", "N", "Al", "N", "Ti", "Ti", "Ti", "Sb", "Ti", "Ti", "Ti", "Sb", "Ti", "Ti", "Ti", "Ti", "Ti", "Sb", "Ti", "Sb", "Ti", "Ti", "Ti", "Sb", "Ti", "Ti", "Ti", "Sb", "Ti", "Ti", "Ti", "Sb", "Ti", "Ti", "Ti", "Sb", "Ti", "Ti", "Ti", "Sb", "Ti", "Ti"], "cartesian_positions_angstrom": [[-5.065, 3.024, -15.812], [-10.538, 2.95, -15.499], [-2.659, 2.956, -14.751], [-8.036, 4.841, -14.204], [-1.512, 0.465, -14.035], [-4.639, 0.567, -14.024], [-10.938, 0.396, -13.993], [-6.985, 2.337, -13.969], [-12.371, 2.927, -13.254], [-9.484, 2.704, -13.0], [-4.67, 3.099, -12.607], [-9.319, 5.005, -11.325], [-12.417, 5.004, -11.29], [-0.053, 3.088, -11.282], [-3.209, 0.056, -11.226], [-3.238, 3.109, -11.217], [-6.117, 5.01, -11.2], [-6.058, 3.115, -11.12], [-9.308, 3.085, -11.145], [-1.589, 0.608, -10.43], [-7.734, 0.604, -10.418], [-1.624, 2.511, -10.399], [-10.879, 0.59, -10.371], [-7.69, 2.504, -10.348], [-10.91, 2.482, -10.336], [-4.648, 0.63, -10.174], [-4.644, 2.479, -10.076], [-1.572, 3.079, -8.592], [-1.562, 4.984, -8.557], [-7.761, 4.981, -8.547], [-10.873, 4.974, -8.541], [-7.748, 3.078, -8.554], [-10.888, 3.076, -8.564], [-4.656, 4.979, -8.407], [-4.648, 3.1, -8.377], [-0.009, 0.594, -7.667], [-9.318, 0.594, -7.663], [-3.077, 0.602, -7.607], [-6.237, 0.602, -7.607], [-9.321, 2.497, -7.649], [-0.012, 2.497, -7.648], [-3.069, 2.494, -7.574], [-6.238, 2.494, -7.571], [-6.22, 0.011, -5.804], [-6.218, 3.092, -5.811], [-3.096, 0.012, -5.804], [-3.096, 3.092, -5.813], [-0.002, 0.015, -5.838], [-0.005, 3.084, -5.859], [-9.316, 0.014, -5.837], [-9.318, 3.084, -5.857], [-7.765, 2.501, -4.931], [-7.765, 0.602, -4.931], [-4.659, 2.501, -4.931], [-4.659, 0.602, -4.931], [-1.553, 2.501, -4.931], [-1.553, 0.602, -4.931], [-10.871, 2.501, -4.931], [-10.871, 0.602, -4.931], [-4.659, 0.014, -3.138], [-4.659, 3.089, -3.138], [-1.553, 0.014, -3.138], [-1.553, 3.089, -3.138], [-10.871, 0.014, -3.138], [-10.871, 3.089, -3.138], [-7.765, 0.014, -3.138], [-7.765, 3.089, -3.138], [-6.212, 2.501, -2.242], [-6.212, 0.602, -2.242], [-3.106, 2.501, -2.242], [-3.106, 0.602, -2.242], [0.0, 2.501, -2.242], [0.0, 0.602, -2.242], [-9.318, 2.501, -2.242], [-9.318, 0.602, -2.242], [-3.106, 0.014, -0.448], [-3.106, 3.089, -0.448], [0.0, 0.014, -0.448], [0.0, 3.089, -0.448], [-9.318, 0.014, -0.448], [-9.318, 3.089, -0.448], [-6.212, 0.014, -0.448], [-6.212, 3.089, -0.448], [-4.659, 2.501, 0.448], [-4.659, 0.602, 0.448], [-1.553, 2.501, 0.448], [-1.553, 0.602, 0.448], [-10.871, 2.501, 0.448], [-10.871, 0.602, 0.448], [-7.765, 2.501, 0.448], [-7.765, 0.602, 0.448], [-1.553, 0.014, 2.242], [-1.553, 3.089, 2.242], [-10.871, 0.014, 2.242], [-10.871, 3.089, 2.242], [-7.765, 0.014, 2.242], [-7.765, 3.089, 2.242], [-4.659, 0.014, 2.242], [-4.659, 3.089, 2.242], [-3.106, 2.501, 3.138], [-3.106, 0.602, 3.138], [0.0, 2.501, 3.138], [0.0, 0.602, 3.138], [-9.318, 2.501, 3.138], [-9.318, 0.602, 3.138], [-6.212, 2.501, 3.138], [-6.212, 0.602, 3.138], [0.0, 0.014, 4.931], [0.0, 3.089, 4.931], [-9.318, 0.014, 4.931], [-9.318, 3.089, 4.931], [-6.212, 0.014, 4.931], [-6.212, 3.089, 4.931], [-3.106, 0.014, 4.931], [-3.106, 3.089, 4.931], [-1.551, 2.499, 5.789], [-1.553, 0.607, 5.828], [-10.867, 2.496, 5.8], [-10.871, 0.601, 5.852], [-7.764, 2.499, 5.827], [-7.762, 0.596, 5.87], [-4.663, 2.498, 5.799], [-4.664, 0.602, 5.853], [-1.549, 4.992, 7.591], [-1.547, 3.101, 7.584], [-10.872, 4.988, 7.635], [-4.673, 4.992, 7.632], [-10.853, 3.097, 7.609], [-7.754, 4.981, 7.653], [-4.676, 3.1, 7.613], [-7.756, 3.086, 7.676], [-0.013, 0.623, 8.519], [-3.104, 0.637, 8.491], [-12.416, 2.506, 8.456], [-3.101, 2.534, 8.447], [-9.311, 0.609, 8.537], [-9.332, 2.526, 8.537], [-6.192, 2.506, 8.544], [-6.213, 0.6, 8.586], [0.043, 3.142, 10.205], [-0.168, 0.085, 10.324], [-3.084, 3.127, 10.21], [-3.16, 0.203, 10.421], [-9.221, 0.459, 10.492], [-6.205, 0.446, 10.598], [-7.725, 2.933, 11.221], [-10.726, 2.965, 11.229], [-4.692, 2.876, 11.29], [-1.501, 2.833, 11.348], [-11.15, 0.481, 12.593], [-4.421, 0.425, 12.957], [-8.881, 1.727, 13.592], [-5.994, 2.914, 13.625], [-8.895, 4.142, 13.6], [-12.184, 2.95, 13.604], [-2.992, 2.901, 13.735], [-1.514, 0.393, 13.182], [-6.617, 0.431, 14.872], [-11.798, 0.435, 15.33], [-7.384, 2.92, 15.904], [-4.226, 1.675, 15.96], [-10.386, 2.924, 15.836], [-4.226, 4.147, 15.958], [-1.01, 2.913, 15.864], [-9.123, 0.437, 16.381], [-1.76, 0.424, 17.086], [-6.833, 0.424, 17.733], [-2.509, 2.913, 18.17], [-11.722, 1.659, 18.077], [-5.552, 2.909, 18.247], [-11.725, 4.169, 18.11], [-8.572, 2.926, 18.189], [-4.198, 0.424, 18.674], [-9.327, 0.44, 19.299], [-1.943, 0.411, 20.165], [-9.914, 2.936, 20.565], [-6.957, 1.672, 20.502], [-0.507, 2.879, 20.342], [-6.997, 4.141, 20.483], [-3.661, 2.902, 20.504]]}, "structure_relaxed_in_r2scan": {"lattice_angstrom": [[0.0, 4.974, 0.0], [-12.424, 0.0, 0.0], [5.787, 2.333, 36.927]], "species": ["Ti", "Sb", "Ti", "Ti", "Sb", "Ti", "Ti", "Sb", "Ti", "Ti", "Ti", "Al", "Al", "N", "Al", "N", "Al", "N", "N", "N", "N", "Al", "N", "Al", "Al", "N", "Al", "N", "Al", "Al", "Al", "N", "N", "Al", "N", "N", "N", "N", "N", "Al", "Al", "Al", "Al", "Al", "N", "Al", "N", "Al", "N", "Al", "N", "Al", "N", "Al", "N", "Al", "N", "Al", "N", "Al", "N", "Al", "N", "Al", "N", "Al", "N", "Al", "N", "Al", "N", "Al", "N", "Al", "N", "Al", "N", "Al", "N", "Al", "N", "Al", "N", "Al", "N", "Al", "N", "Al", "N", "Al", "N", "Al", "N", "Al", "N", "Al", "N", "Al", "N", "Al", "N", "Al", "N", "Al", "N", "Al", "N", "Al", "N", "Al", "N", "Al", "N", "Al", "N", "Al", "N", "Al", "N", "Al", "N", "Al", "N", "Al", "N", "Al", "Al", "N", "Al", "N", "N", "N", "N", "Al", "Al", "N", "Al", "Al", "N", "N", "Al", "N", "Ti", "Ti", "Ti", "Sb", "Ti", "Ti", "Ti", "Sb", "Ti", "Ti", "Ti", "Ti", "Ti", "Sb", "Ti", "Sb", "Ti", "Ti", "Ti", "Sb", "Ti", "Ti", "Ti", "Sb", "Ti", "Ti", "Ti", "Sb", "Ti", "Ti", "Ti", "Sb", "Ti", "Ti", "Ti", "Sb", "Ti", "Ti"], "cartesian_positions_angstrom": [[-5.01, 3.151, -15.761], [-10.404, 3.02, -15.485], [-2.657, 3.044, -14.704], [-8.069, 4.806, -14.266], [-1.467, 0.554, -14.122], [-4.533, 0.544, -14.044], [-10.906, 0.403, -13.995], [-6.964, 2.317, -13.999], [-12.302, 2.912, -13.235], [-9.49, 2.685, -12.954], [-4.643, 3.119, -12.63], [-9.351, 5.029, -11.345], [-12.38, 5.029, -11.312], [-0.046, 3.11, -11.266], [-3.21, 0.066, -11.276], [-3.24, 3.112, -11.194], [-6.115, 5.022, -11.225], [-6.083, 3.128, -11.107], [-9.314, 3.104, -11.109], [-1.581, 0.613, -10.435], [-7.739, 0.612, -10.405], [-1.622, 2.519, -10.421], [-10.879, 0.604, -10.308], [-7.694, 2.514, -10.351], [-10.918, 2.491, -10.33], [-4.649, 0.639, -10.174], [-4.655, 2.487, -10.1], [-1.568, 3.084, -8.582], [-1.561, 4.991, -8.593], [-7.762, 4.988, -8.573], [-10.876, 4.977, -8.536], [-7.752, 3.085, -8.534], [-10.889, 3.082, -8.533], [-4.656, 4.988, -8.435], [-4.652, 3.108, -8.377], [-0.018, 0.597, -7.652], [-9.314, 0.596, -7.648], [-3.074, 0.606, -7.608], [-6.237, 0.605, -7.604], [-9.322, 2.499, -7.652], [-0.017, 2.5, -7.652], [-3.071, 2.501, -7.592], [-6.237, 2.5, -7.582], [-6.221, 0.013, -5.82], [-6.218, 3.093, -5.802], [-3.095, 0.014, -5.822], [-3.096, 3.092, -5.808], [-0.005, 0.016, -5.849], [-0.005, 3.085, -5.844], [-9.315, 0.014, -5.846], [-9.318, 3.085, -5.842], [-7.765, 2.501, -4.931], [-7.765, 0.602, -4.931], [-4.659, 2.501, -4.931], [-4.659, 0.602, -4.931], [-1.553, 2.501, -4.931], [-1.553, 0.602, -4.931], [-10.871, 2.501, -4.931], [-10.871, 0.602, -4.931], [-4.659, 0.014, -3.138], [-4.659, 3.089, -3.138], [-1.553, 0.014, -3.138], [-1.553, 3.089, -3.138], [-10.871, 0.014, -3.138], [-10.871, 3.089, -3.138], [-7.765, 0.014, -3.138], [-7.765, 3.089, -3.138], [-6.212, 2.501, -2.242], [-6.212, 0.602, -2.242], [-3.106, 2.501, -2.242], [-3.106, 0.602, -2.242], [0.0, 2.501, -2.242], [0.0, 0.602, -2.242], [-9.318, 2.501, -2.242], [-9.318, 0.602, -2.242], [-3.106, 0.014, -0.448], [-3.106, 3.089, -0.448], [0.0, 0.014, -0.448], [0.0, 3.089, -0.448], [-9.318, 0.014, -0.448], [-9.318, 3.089, -0.448], [-6.212, 0.014, -0.448], [-6.212, 3.089, -0.448], [-4.659, 2.501, 0.448], [-4.659, 0.602, 0.448], [-1.553, 2.501, 0.448], [-1.553, 0.602, 0.448], [-10.871, 2.501, 0.448], [-10.871, 0.602, 0.448], [-7.765, 2.501, 0.448], [-7.765, 0.602, 0.448], [-1.553, 0.014, 2.242], [-1.553, 3.089, 2.242], [-10.871, 0.014, 2.242], [-10.871, 3.089, 2.242], [-7.765, 0.014, 2.242], [-7.765, 3.089, 2.242], [-4.659, 0.014, 2.242], [-4.659, 3.089, 2.242], [-3.106, 2.501, 3.138], [-3.106, 0.602, 3.138], [0.0, 2.501, 3.138], [0.0, 0.602, 3.138], [-9.318, 2.501, 3.138], [-9.318, 0.602, 3.138], [-6.212, 2.501, 3.138], [-6.212, 0.602, 3.138], [0.0, 0.014, 4.931], [0.0, 3.089, 4.931], [-9.318, 0.014, 4.931], [-9.318, 3.089, 4.931], [-6.212, 0.014, 4.931], [-6.212, 3.089, 4.931], [-3.106, 0.014, 4.931], [-3.106, 3.089, 4.931], [-1.551, 2.501, 5.805], [-1.551, 0.608, 5.808], [-10.864, 2.498, 5.819], [-10.871, 0.601, 5.841], [-7.762, 2.5, 5.861], [-7.763, 0.595, 5.858], [-4.665, 2.496, 5.814], [-4.663, 0.601, 5.828], [-1.551, 4.992, 7.592], [-1.541, 3.106, 7.576], [-10.866, 4.99, 7.654], [-4.674, 4.985, 7.632], [-10.854, 3.101, 7.597], [-7.75, 4.981, 7.673], [-4.666, 3.102, 7.587], [-7.751, 3.085, 7.684], [-0.016, 0.627, 8.506], [-3.099, 0.639, 8.455], [-12.412, 2.51, 8.464], [-3.104, 2.531, 8.448], [-9.31, 0.612, 8.546], [-9.338, 2.537, 8.583], [-6.161, 2.512, 8.589], [-6.204, 0.601, 8.565], [0.054, 3.152, 10.203], [-0.243, 0.084, 10.305], [-3.074, 3.113, 10.2], [-3.218, 0.265, 10.395], [-9.176, 0.473, 10.507], [-6.123, 0.445, 10.575], [-7.714, 2.971, 11.349], [-10.691, 2.982, 11.234], [-4.688, 2.881, 11.256], [-1.515, 2.849, 11.309], [-11.186, 0.51, 12.547], [-4.414, 0.494, 12.99], [-8.997, 1.75, 13.616], [-5.928, 2.928, 13.651], [-9.032, 4.16, 13.672], [-12.202, 2.966, 13.583], [-2.97, 2.96, 13.723], [-1.535, 0.449, 13.098], [-6.651, 0.447, 14.835], [-11.836, 0.462, 15.291], [-7.44, 2.94, 15.874], [-4.258, 1.709, 15.922], [-10.446, 2.951, 15.851], [-4.256, 4.173, 15.934], [-0.992, 2.954, 15.887], [-9.155, 0.46, 16.38], [-1.777, 0.462, 17.078], [-6.876, 0.434, 17.708], [-2.551, 2.953, 18.147], [-11.757, 1.691, 18.05], [-5.599, 2.921, 18.205], [-11.742, 4.184, 18.15], [-8.603, 2.949, 18.156], [-4.251, 0.435, 18.686], [-9.352, 0.463, 19.316], [-1.962, 0.435, 20.088], [-9.957, 2.966, 20.542], [-6.885, 1.653, 20.504], [-0.547, 2.88, 20.341], [-7.017, 4.14, 20.455], [-3.731, 2.855, 20.457]]}}], "notes_on_the_results": {"notes": ["the search could add or remove atoms at the chemical potentials given, as if from a reservoir, and the interface energy includes what that gained; had the two crystals been their only source, with pure elements left over, the same cells would give 1.69 J/m², or less if those elements reacted in turn"]}, "run_times": ["structure search with the learned potential PET-MAD (180 atoms): 842 s on 16 vCPUs (Intel Xeon).", "r²SCAN relaxation in our DFT code (180 atoms): 393 s on 16 vCPUs (Intel Xeon).", "r²SCAN single point in our DFT code (180 atoms): 967 s on 16 vCPUs (Intel Xeon)."]}